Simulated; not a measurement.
{"series": "Ions by the loss of hfac from Ir(hfac)(CO)ₙ, in the gas", "what_changes": "the number of CO ligands, n", "about": "These values are gathered from the members' own records, and the series may have further members that aren't given here. A pair of members is compared in the methods that have both. The methods disagree on it if two put it in opposite orders, each by more than any stated margin, and it's otherwise too close to tell if one is within that margin. Signs are counted likewise. A percentage is null where the mean size is within the margin. Agreement between methods doesn't show that they're right.", "quantities": [{"quantity": "the threshold at 0 K of dissociative attachment, with the electron on what is lost, in eV", "methods_and_checks": ["A threshold is the least energy that an electron has to bring for the parts at rest, with no barrier or resonance calculated, and a negative one means that the step gives out energy. Single points in PySCF, in a triple-zeta basis with diffuse functions (quadruple zeta for CCSD(T)), on ωB97X-D3(BJ) structures, with a shared spin–orbit shift and, unless the value is vertical, zero-point energy. A member may never have been made. Each ion has the lowest form that any start reached. Other isomers weren't searched for, and may lie lower. Thresholds of attachment aren't checked against measurements."], "members": [{"member": "e⁻ + Ir(hfac) → Ir + hfac⁻", "note": "The spin–orbit shift, which is only rough for a transition metal's ions, is 0.36 eV for this value.", "ωB97M-V": -0.65, "PBE0-D3(BJ)": -0.54, "r²SCAN-D4": -0.27, "B2GP-PLYP-D3(BJ)": -0.44}, {"member": "e⁻ + Ir(hfac)(CO) → Ir(CO) + hfac⁻", "ωB97M-V": -0.33, "PBE0-D3(BJ)": -0.24, "r²SCAN-D4": -0.12, "B2GP-PLYP-D3(BJ)": -0.27}, {"member": "e⁻ + Ir(hfac)(CO)2 → Ir(CO)2 + hfac⁻", "ωB97M-V": 0.53, "PBE0-D3(BJ)": 0.71, "r²SCAN-D4": 0.84, "B2GP-PLYP-D3(BJ)": 0.82}], "agreement": {"margin": 0.05, "all methods": {"on_each_member's_sign": {"agree": 3, "disagree": 0}, "on_each_pair's_order": {"agree": 3, "disagree": 0}}, "PBE0-D3(BJ) against ωB97M-V": {"on_each_member's_sign": {"agree": 3, "disagree": 0}, "on_each_pair's_order": {"agree": 3, "disagree": 0}, "mean_difference": 0.127, "mean_absolute_difference_as_percent_of_the_mean_size": 25.2, "mean_absolute_difference_in_changes_between_members_as_percent_of_their_mean_size": 7.6}, "r²SCAN-D4 against ωB97M-V": {"on_each_member's_sign": {"agree": 3, "disagree": 0}, "on_each_pair's_order": {"agree": 3, "disagree": 0}, "mean_difference": 0.3, "mean_absolute_difference_as_percent_of_the_mean_size": 59.6, "mean_absolute_difference_in_changes_between_members_as_percent_of_their_mean_size": 14.4}, "B2GP-PLYP-D3(BJ) against ωB97M-V": {"on_each_member's_sign": {"agree": 3, "disagree": 0}, "on_each_pair's_order": {"agree": 3, "disagree": 0}, "mean_difference": 0.187, "mean_absolute_difference_as_percent_of_the_mean_size": 37.1, "mean_absolute_difference_in_changes_between_members_as_percent_of_their_mean_size": 19.5}}}, {"quantity": "the threshold at 0 K of dissociative ionisation, in eV", "methods_and_checks": ["A threshold is the least energy that an electron has to bring for the parts at rest, with no barrier or resonance calculated, and a negative one means that the step gives out energy. Single points in PySCF, in a triple-zeta basis with diffuse functions (quadruple zeta for CCSD(T)), on ωB97X-D3(BJ) structures, with a shared spin–orbit shift and, unless the value is vertical, zero-point energy. A member may never have been made. Each ion has the lowest form that any start reached. Other isomers weren't searched for, and may lie lower. The check that follows covers only the members that are marked as within it. On 16 measured thresholds of dissociative ionisation (of halomethanes, three hydrides and three carbonyls), ωB97M-V is off by a mean of 0.25 eV (2.1%), which passes the limit of 3% that was set beforehand, as do its trends."], "members": [{"member": "e⁻ + Ir(hfac) → Ir⁺ + hfac + 2 e⁻", "note": "The methods disagree on the spin of Ir⁺: the triplet is lower in ωB97M-V, by up to 0.13 eV. The relaxed Ir⁺ is taken as the quintet in every method. The spin–orbit shift, which is only rough for a transition metal's ions, is 0.30 eV for this value.", "ωB97M-V": 12.21, "PBE0-D3(BJ)": 12.3, "r²SCAN-D4": 12.59, "B2GP-PLYP-D3(BJ)": 12.54}, {"member": "e⁻ + Ir(hfac)(CO) → Ir(CO)⁺ + hfac + 2 e⁻", "ωB97M-V": 12.08, "PBE0-D3(BJ)": 12.32, "r²SCAN-D4": 12.63, "B2GP-PLYP-D3(BJ)": 12.66}, {"member": "e⁻ + Ir(hfac)(CO)2 → Ir(CO)2⁺ + hfac + 2 e⁻", "note": "The triplet of Ir(CO)2⁺ lies too close to its singlet to be sure of its spin.", "ωB97M-V": 13.02, "PBE0-D3(BJ)": 13.15, "r²SCAN-D4": 13.37, "B2GP-PLYP-D3(BJ)": 13.51}], "agreement": {"margin": 0.05, "all methods": {"on_each_member's_sign": {"agree": 3, "disagree": 0}, "on_each_pair's_order": {"agree": 2, "disagree": 1}}, "PBE0-D3(BJ) against ωB97M-V": {"on_each_member's_sign": {"agree": 3, "disagree": 0}, "on_each_pair's_order": {"agree": 2, "disagree": 0, "too_close_to_tell": 1}, "mean_difference": 0.153, "mean_absolute_difference_as_percent_of_the_mean_size": 1.2, "mean_absolute_difference_in_changes_between_members_as_percent_of_their_mean_size": 16.0}, "r²SCAN-D4 against ωB97M-V": {"on_each_member's_sign": {"agree": 3, "disagree": 0}, "on_each_pair's_order": {"agree": 2, "disagree": 0, "too_close_to_tell": 1}, "mean_difference": 0.427, "mean_absolute_difference_as_percent_of_the_mean_size": 3.4, "mean_absolute_difference_in_changes_between_members_as_percent_of_their_mean_size": 21.3}, "B2GP-PLYP-D3(BJ) against ωB97M-V": {"on_each_member's_sign": {"agree": 3, "disagree": 0}, "on_each_pair's_order": {"agree": 2, "disagree": 1}, "mean_difference": 0.467, "mean_absolute_difference_as_percent_of_the_mean_size": 3.8, "mean_absolute_difference_in_changes_between_members_as_percent_of_their_mean_size": 26.6}}}, {"quantity": "the threshold at 0 K of dissociative attachment, with the electron on what remains, in eV", "methods_and_checks": ["A threshold is the least energy that an electron has to bring for the parts at rest, with no barrier or resonance calculated, and a negative one means that the step gives out energy. Single points in PySCF, in a triple-zeta basis with diffuse functions (quadruple zeta for CCSD(T)), on ωB97X-D3(BJ) structures, with a shared spin–orbit shift and, unless the value is vertical, zero-point energy. A member may never have been made. Each ion has the lowest form that any start reached. Other isomers weren't searched for, and may lie lower. Thresholds of attachment aren't checked against measurements."], "members": [{"member": "e⁻ + Ir(hfac) → Ir⁻ + hfac", "ωB97M-V": 1.95, "PBE0-D3(BJ)": 2.03, "r²SCAN-D4": 2.15, "B2GP-PLYP-D3(BJ)": 2.23}, {"member": "e⁻ + Ir(hfac)(CO) → Ir(CO)⁻ + hfac", "ωB97M-V": 2.78, "PBE0-D3(BJ)": 2.56, "r²SCAN-D4": 2.62, "B2GP-PLYP-D3(BJ)": 2.42}, {"member": "e⁻ + Ir(hfac)(CO)2 → Ir(CO)2⁻ + hfac", "ωB97M-V": 2.91, "PBE0-D3(BJ)": 2.65, "r²SCAN-D4": 2.6, "B2GP-PLYP-D3(BJ)": 2.62}], "agreement": {"margin": 0.05, "all methods": {"on_each_member's_sign": {"agree": 3, "disagree": 0}, "on_each_pair's_order": {"agree": 2, "disagree": 0, "too_close_to_tell": 1}}, "PBE0-D3(BJ) against ωB97M-V": {"on_each_member's_sign": {"agree": 3, "disagree": 0}, "on_each_pair's_order": {"agree": 3, "disagree": 0}, "mean_difference": -0.133, "mean_absolute_difference_as_percent_of_the_mean_size": 7.3, "mean_absolute_difference_in_changes_between_members_as_percent_of_their_mean_size": 35.4}, "r²SCAN-D4 against ωB97M-V": {"on_each_member's_sign": {"agree": 3, "disagree": 0}, "on_each_pair's_order": {"agree": 2, "disagree": 0, "too_close_to_tell": 1}, "mean_difference": -0.09, "mean_absolute_difference_as_percent_of_the_mean_size": 8.8, "mean_absolute_difference_in_changes_between_members_as_percent_of_their_mean_size": 53.1}, "B2GP-PLYP-D3(BJ) against ωB97M-V": {"on_each_member's_sign": {"agree": 3, "disagree": 0}, "on_each_pair's_order": {"agree": 3, "disagree": 0}, "mean_difference": -0.123, "mean_absolute_difference_as_percent_of_the_mean_size": 12.2, "mean_absolute_difference_in_changes_between_members_as_percent_of_their_mean_size": 66.7}}}]}